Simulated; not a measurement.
{"series": "Guests in place of Sc at 0.2 and 4.9 Å in Al₃Sc(111)", "what_changes": "the guest", "about": "These values are gathered from the members' own records, and the series may have further members that aren't given here. A pair of members is compared in the methods that have both. The methods disagree on it if two put it in opposite orders, each by more than any stated margin, and it's otherwise too close to tell if one is within that margin. Signs are counted likewise. A percentage is null where the mean size is within the margin. Agreement between methods doesn't show that they're right.", "quantities": [{"quantity": "the formation energy at the inner site, in eV", "methods_and_checks": ["Plane-wave PAW DFT in VASP 6.6.1, with its usual datasets at 450 eV. rev-vdW-DF2 made the structures, from the proposals of the learned potential PET-MAD. RPBE, BEEF-vdW and r²SCAN+rVV10 are single points on those, with all lengths scaled to each one's own lattice. The face is an ideal one, in a small cell with no other defect, and energies are electronic unless they say otherwise. The outer site is that element's outermost, and the inner one the deepest that was calculated on the same sublattice, each with its depth under the face's outermost atoms. B, C, N, O, P, S, the halogens, Ga, As, In and Sb are counted from their hydrides less H2, H from H2, Mn from its free atom, and the rest from their solids. Our check against measurements, mostly quoted ones, had only lone atoms in pure metals, with no halogen and only two on a lattice site. It added the interstitials' zero-point energies. For the deepest H's energy against the enthalpy of solution in the bulk, in 14 cases (H), rev-vdW-DF2 was off by a mean 0.11 eV (24% of their mean size), and by 21% in the changes between them, which met our mark. The first figure is 42% in RPBE, 52% in BEEF-vdW and 23% in r²SCAN+rVV10. For the face's state against the deepest, beside the enthalpy of segregation, in 15 cases (C, S, Si and H), rev-vdW-DF2 was off by a mean 0.29 eV (23% of their mean size), and by 56% in the changes between them, which missed our mark. The first figure is 25% in RPBE, 25% in BEEF-vdW and 30% in r²SCAN+rVV10. Those on a lattice site were off by 0.70 eV (50%) and 0.75 eV (79%), against measurements that we had marked beforehand as weak."], "members": [{"member": "H", "note": "At 0.2 Å the guest lies 2.2 Å off the site, at the side of the vacancy, whose own cost these energies include. At 4.9 Å the guest lies 2.1 Å off the site, at the side of the vacancy, whose own cost these energies include. The state at 2.6 Å isn't the lowest that was found. A structure with the guest over 2.4 Å from the site lies 0.44 eV lower, in rev-vdW-DF2 on the structures' mesh, and such structures weren't sought for themselves.", "rev-vdW-DF2": 2.86, "RPBE": 2.88, "BEEF-vdW": 3.09, "r²SCAN+rVV10": 3.11}, {"member": "B", "note": "At 0.2 Å the guest lies 1.7 Å off the site, beside or over the vacancy, rather than in it. At 4.9 Å the guest lies 1.7 Å off the site, beside or over the vacancy, rather than in it. The state at 0.2 Å isn't the lowest that was found. A structure with one of the film's atoms moved by over 1.5 Å lies 0.59 eV lower, in rev-vdW-DF2 on the structures' mesh, and such structures weren't sought for themselves.", "rev-vdW-DF2": 2.72, "RPBE": 2.87, "BEEF-vdW": 3.0, "r²SCAN+rVV10": 3.12}, {"member": "C", "note": "At 0.2 Å the guest lies 1.9 Å off the site, beside or over the vacancy, rather than in it. At 4.9 Å the guest lies 2.0 Å off the site, beside or over the vacancy, rather than in it. The state at 0.2 Å isn't the lowest that was found. A structure with one of the film's atoms moved by over 1.5 Å lies 0.29 eV lower, in rev-vdW-DF2 on the structures' mesh, and such structures weren't sought for themselves.", "rev-vdW-DF2": 4.51, "RPBE": 4.83, "BEEF-vdW": 4.75, "r²SCAN+rVV10": 4.94}, {"member": "N", "note": "At 0.2 Å the guest lies 2.0 Å off the site, beside or over the vacancy, rather than in it. At 4.9 Å the guest lies 2.0 Å off the site, beside or over the vacancy, rather than in it. The state at 0.2 Å may be a magnet, as its test with spin gave no usable energy. The state at 0.2 Å isn't the lowest that was found. A structure with one of the film's atoms moved by over 1.5 Å lies 0.39 eV lower, in rev-vdW-DF2 on the structures' mesh, and such structures weren't sought for themselves.", "rev-vdW-DF2": 2.23, "RPBE": 2.7, "BEEF-vdW": 2.55, "r²SCAN+rVV10": 2.55}, {"member": "O", "note": "At 0.2 Å the guest lies 1.9 Å off the site, beside or over the vacancy, rather than in it. At 4.9 Å the guest lies 1.8 Å off the site, beside or over the vacancy, rather than in it. The state at 0.2 Å isn't the lowest that was found. A structure with one of the film's atoms moved by over 1.5 Å lies 0.11 eV lower, in rev-vdW-DF2 on the structures' mesh, and such structures weren't sought for themselves. The state at 2.6 Å isn't the lowest that was found. A structure with the guest over 2.4 Å from the site lies 0.12 eV lower, in rev-vdW-DF2 on the structures' mesh, and such structures weren't sought for themselves.", "rev-vdW-DF2": 1.68, "RPBE": 2.06, "BEEF-vdW": 1.92, "r²SCAN+rVV10": 1.93}, {"member": "F", "note": "At 0.2 Å the guest lies 2.2 Å off the site, beside or over the vacancy, rather than in it. At 4.9 Å the guest lies 1.6 Å off the site, beside or over the vacancy, rather than in it.", "rev-vdW-DF2": 2.27, "RPBE": 2.57, "BEEF-vdW": 2.48, "r²SCAN+rVV10": 2.51}, {"member": "Mg", "rev-vdW-DF2": 2.16, "RPBE": 2.03, "BEEF-vdW": 2.14, "r²SCAN+rVV10": 2.26}, {"member": "Al", "rev-vdW-DF2": 2.64, "RPBE": 2.46, "BEEF-vdW": 2.59, "r²SCAN+rVV10": 2.8}, {"member": "Si", "rev-vdW-DF2": 3.1, "RPBE": 2.96, "BEEF-vdW": 3.14, "r²SCAN+rVV10": 3.49}, {"member": "P", "note": "At 0.2 Å the guest lies 1.0 Å off the site, beside or over the vacancy, rather than in it. At 4.9 Å the guest lies 1.0 Å off the site, beside or over the vacancy, rather than in it.", "rev-vdW-DF2": 2.33, "RPBE": 2.71, "BEEF-vdW": 2.59, "r²SCAN+rVV10": 2.9}, {"member": "S", "note": "At 0.2 Å the guest lies 1.8 Å off the site, beside or over the vacancy, rather than in it. At 4.9 Å the guest lies 1.2 Å off the site, beside or over the vacancy, rather than in it.", "rev-vdW-DF2": 2.26, "RPBE": 2.77, "BEEF-vdW": 2.64, "r²SCAN+rVV10": 2.8}, {"member": "Cl", "note": "At 0.2 Å the guest lies 2.3 Å off the site, beside or over the vacancy, rather than in it. At 4.9 Å the guest lies 1.1 Å off the site, beside or over the vacancy, rather than in it.", "rev-vdW-DF2": 4.0, "RPBE": 4.54, "BEEF-vdW": 4.44, "r²SCAN+rVV10": 4.66}, {"member": "Ti"}, {"member": "Ni", "rev-vdW-DF2": 1.93, "RPBE": 1.74, "BEEF-vdW": 1.86, "r²SCAN+rVV10": 2.2}, {"member": "Cu", "rev-vdW-DF2": 2.56, "RPBE": 2.35, "BEEF-vdW": 2.48, "r²SCAN+rVV10": 2.8}, {"member": "Zn", "rev-vdW-DF2": 2.79, "RPBE": 2.59, "BEEF-vdW": 2.73, "r²SCAN+rVV10": 3.0}, {"member": "Ga", "rev-vdW-DF2": 1.27, "RPBE": 1.41, "BEEF-vdW": 1.4, "r²SCAN+rVV10": 1.52}, {"member": "Ge", "rev-vdW-DF2": 2.97, "RPBE": 2.83, "BEEF-vdW": 3.02, "r²SCAN+rVV10": 3.38}, {"member": "As", "note": "At 0.2 Å the guest lies 0.9 Å off the site, beside or over the vacancy, rather than in it. At 4.9 Å the guest lies 0.8 Å off the site, beside or over the vacancy, rather than in it.", "rev-vdW-DF2": 2.09, "RPBE": 2.46, "BEEF-vdW": 2.34, "r²SCAN+rVV10": 2.68}, {"member": "Br", "note": "At 0.2 Å the guest lies 2.4 Å off the site, beside or over the vacancy, rather than in it. At 4.9 Å the guest lies 0.9 Å off the site, beside or over the vacancy, rather than in it.", "rev-vdW-DF2": 4.33, "RPBE": 4.89, "BEEF-vdW": 4.83, "r²SCAN+rVV10": 5.09}, {"member": "Zr"}, {"member": "Nb", "note": "The state at 0.2 Å may be a magnet, as its test with spin gave no usable energy.", "rev-vdW-DF2": 0.6}, {"member": "Mo", "note": "The state at 2.6 Å may be a magnet, as its test with spin gave no usable energy.", "rev-vdW-DF2": 1.48, "RPBE": 1.32, "BEEF-vdW": 1.3, "r²SCAN+rVV10": 1.44}, {"member": "Ru", "rev-vdW-DF2": 1.62, "RPBE": 1.38, "BEEF-vdW": 1.41, "r²SCAN+rVV10": 1.65}, {"member": "Rh", "rev-vdW-DF2": 1.03, "RPBE": 0.8, "BEEF-vdW": 0.9, "r²SCAN+rVV10": 1.12}, {"member": "Pd", "rev-vdW-DF2": 1.25, "RPBE": 1.06, "BEEF-vdW": 1.24, "r²SCAN+rVV10": 1.43}, {"member": "Ag", "rev-vdW-DF2": 2.7, "RPBE": 2.54, "BEEF-vdW": 2.74, "r²SCAN+rVV10": 2.97}, {"member": "In", "note": "At 0.2 Å the guest lies 0.9 Å off the site, beside or over the vacancy, rather than in it.", "rev-vdW-DF2": 1.34, "RPBE": 1.6, "BEEF-vdW": 1.52, "r²SCAN+rVV10": 1.6}, {"member": "Sb", "note": "At 0.2 Å the guest lies 1.5 Å off the site, beside or over the vacancy, rather than in it.", "rev-vdW-DF2": 2.25, "RPBE": 2.55, "BEEF-vdW": 2.47, "r²SCAN+rVV10": 2.76}, {"member": "I", "note": "At 0.2 Å the guest lies 2.3 Å off the site, beside or over the vacancy, rather than in it. The state at 2.6 Å isn't the lowest that was found. A structure with one of the film's atoms moved by over 1.5 Å lies 0.92 eV lower, in rev-vdW-DF2 on the structures' mesh, and such structures weren't sought for themselves.", "rev-vdW-DF2": 5.0, "RPBE": 5.55, "BEEF-vdW": 5.51, "r²SCAN+rVV10": 5.86}, {"member": "Hf", "r²SCAN+rVV10": 0.1}, {"member": "Ta"}, {"member": "W", "rev-vdW-DF2": 2.05, "RPBE": 1.92, "BEEF-vdW": 1.91, "r²SCAN+rVV10": 2.06}, {"member": "Ir", "rev-vdW-DF2": 1.39, "RPBE": 1.17, "BEEF-vdW": 1.29, "r²SCAN+rVV10": 1.48}]}, {"quantity": "the energy at the outer site over that at the inner, in eV", "methods_and_checks": ["Plane-wave PAW DFT in VASP 6.6.1, with its usual datasets at 450 eV. rev-vdW-DF2 made the structures, from the proposals of the learned potential PET-MAD. RPBE, BEEF-vdW and r²SCAN+rVV10 are single points on those, with all lengths scaled to each one's own lattice. The face is an ideal one, in a small cell with no other defect, and energies are electronic unless they say otherwise. The outer site is that element's outermost, and the inner one the deepest that was calculated on the same sublattice, each with its depth under the face's outermost atoms. B, C, N, O, P, S, the halogens, Ga, As, In and Sb are counted from their hydrides less H2, H from H2, Mn from its free atom, and the rest from their solids. Our check against measurements, mostly quoted ones, had only lone atoms in pure metals, with no halogen and only two on a lattice site. It added the interstitials' zero-point energies. For the deepest H's energy against the enthalpy of solution in the bulk, in 14 cases (H), rev-vdW-DF2 was off by a mean 0.11 eV (24% of their mean size), and by 21% in the changes between them, which met our mark. The first figure is 42% in RPBE, 52% in BEEF-vdW and 23% in r²SCAN+rVV10. For the face's state against the deepest, beside the enthalpy of segregation, in 15 cases (C, S, Si and H), rev-vdW-DF2 was off by a mean 0.29 eV (23% of their mean size), and by 56% in the changes between them, which missed our mark. The first figure is 25% in RPBE, 25% in BEEF-vdW and 30% in r²SCAN+rVV10. Those on a lattice site were off by 0.70 eV (50%) and 0.75 eV (79%), against measurements that we had marked beforehand as weak."], "members": [{"member": "H", "note": "At 0.2 Å the guest lies 2.2 Å off the site, at the side of the vacancy, whose own cost these energies include. At 4.9 Å the guest lies 2.1 Å off the site, at the side of the vacancy, whose own cost these energies include. The state at 2.6 Å isn't the lowest that was found. A structure with the guest over 2.4 Å from the site lies 0.44 eV lower, in rev-vdW-DF2 on the structures' mesh, and such structures weren't sought for themselves.", "rev-vdW-DF2": -0.7, "RPBE": -0.62, "BEEF-vdW": -0.81, "r²SCAN+rVV10": -0.77}, {"member": "B", "note": "At 0.2 Å the guest lies 1.7 Å off the site, beside or over the vacancy, rather than in it. At 4.9 Å the guest lies 1.7 Å off the site, beside or over the vacancy, rather than in it. The state at 0.2 Å isn't the lowest that was found. A structure with one of the film's atoms moved by over 1.5 Å lies 0.59 eV lower, in rev-vdW-DF2 on the structures' mesh, and such structures weren't sought for themselves.", "rev-vdW-DF2": -0.64, "RPBE": -0.53, "BEEF-vdW": -0.66, "r²SCAN+rVV10": -0.69}, {"member": "C", "note": "At 0.2 Å the guest lies 1.9 Å off the site, beside or over the vacancy, rather than in it. At 4.9 Å the guest lies 2.0 Å off the site, beside or over the vacancy, rather than in it. The state at 0.2 Å isn't the lowest that was found. A structure with one of the film's atoms moved by over 1.5 Å lies 0.29 eV lower, in rev-vdW-DF2 on the structures' mesh, and such structures weren't sought for themselves.", "rev-vdW-DF2": -0.49, "RPBE": -0.37, "BEEF-vdW": -0.52, "r²SCAN+rVV10": -0.49}, {"member": "N", "note": "At 0.2 Å the guest lies 2.0 Å off the site, beside or over the vacancy, rather than in it. At 4.9 Å the guest lies 2.0 Å off the site, beside or over the vacancy, rather than in it. The state at 0.2 Å may be a magnet, as its test with spin gave no usable energy. The state at 0.2 Å isn't the lowest that was found. A structure with one of the film's atoms moved by over 1.5 Å lies 0.39 eV lower, in rev-vdW-DF2 on the structures' mesh, and such structures weren't sought for themselves.", "rev-vdW-DF2": -0.38, "BEEF-vdW": -0.4, "r²SCAN+rVV10": -0.37}, {"member": "O", "note": "At 0.2 Å the guest lies 1.9 Å off the site, beside or over the vacancy, rather than in it. At 4.9 Å the guest lies 1.8 Å off the site, beside or over the vacancy, rather than in it. The state at 0.2 Å isn't the lowest that was found. A structure with one of the film's atoms moved by over 1.5 Å lies 0.11 eV lower, in rev-vdW-DF2 on the structures' mesh, and such structures weren't sought for themselves. The state at 2.6 Å isn't the lowest that was found. A structure with the guest over 2.4 Å from the site lies 0.12 eV lower, in rev-vdW-DF2 on the structures' mesh, and such structures weren't sought for themselves.", "rev-vdW-DF2": -1.24, "RPBE": -1.14, "BEEF-vdW": -1.32, "r²SCAN+rVV10": -1.34}, {"member": "F", "note": "At 0.2 Å the guest lies 2.2 Å off the site, beside or over the vacancy, rather than in it. At 4.9 Å the guest lies 1.6 Å off the site, beside or over the vacancy, rather than in it.", "rev-vdW-DF2": -1.78, "RPBE": -1.79, "BEEF-vdW": -1.95, "r²SCAN+rVV10": -1.95}, {"member": "Mg", "RPBE": -0.7, "BEEF-vdW": -0.78, "r²SCAN+rVV10": -0.82}, {"member": "Al", "rev-vdW-DF2": -0.9, "RPBE": -0.77, "r²SCAN+rVV10": -0.95}, {"member": "Si", "rev-vdW-DF2": -0.82, "RPBE": -0.71, "BEEF-vdW": -0.79, "r²SCAN+rVV10": -0.94}, {"member": "P", "note": "At 0.2 Å the guest lies 1.0 Å off the site, beside or over the vacancy, rather than in it. At 4.9 Å the guest lies 1.0 Å off the site, beside or over the vacancy, rather than in it.", "rev-vdW-DF2": -0.93, "r²SCAN+rVV10": -1.08}, {"member": "S", "note": "At 0.2 Å the guest lies 1.8 Å off the site, beside or over the vacancy, rather than in it. At 4.9 Å the guest lies 1.2 Å off the site, beside or over the vacancy, rather than in it.", "rev-vdW-DF2": -1.68, "RPBE": -1.77, "BEEF-vdW": -1.94, "r²SCAN+rVV10": -2.0}, {"member": "Cl", "note": "At 0.2 Å the guest lies 2.3 Å off the site, beside or over the vacancy, rather than in it. At 4.9 Å the guest lies 1.1 Å off the site, beside or over the vacancy, rather than in it.", "rev-vdW-DF2": -3.3, "RPBE": -3.46, "BEEF-vdW": -3.62, "r²SCAN+rVV10": -3.81}, {"member": "Ti", "rev-vdW-DF2": -0.16, "RPBE": -0.12, "r²SCAN+rVV10": -0.16}, {"member": "Ni", "rev-vdW-DF2": -0.53, "RPBE": -0.42, "BEEF-vdW": -0.53, "r²SCAN+rVV10": -0.6}, {"member": "Cu", "rev-vdW-DF2": -0.55, "RPBE": -0.45, "BEEF-vdW": -0.55, "r²SCAN+rVV10": -0.61}, {"member": "Zn", "rev-vdW-DF2": -0.99, "RPBE": -0.91, "BEEF-vdW": -1.02}, {"member": "Ga", "rev-vdW-DF2": -1.09, "RPBE": -1.0, "BEEF-vdW": -1.14, "r²SCAN+rVV10": -1.16}, {"member": "Ge", "rev-vdW-DF2": -1.04, "RPBE": -0.94, "BEEF-vdW": -1.06, "r²SCAN+rVV10": -1.15}, {"member": "As", "note": "At 0.2 Å the guest lies 0.9 Å off the site, beside or over the vacancy, rather than in it. At 4.9 Å the guest lies 0.8 Å off the site, beside or over the vacancy, rather than in it.", "rev-vdW-DF2": -1.26, "RPBE": -1.21, "BEEF-vdW": -1.34, "r²SCAN+rVV10": -1.44}, {"member": "Br", "note": "At 0.2 Å the guest lies 2.4 Å off the site, beside or over the vacancy, rather than in it. At 4.9 Å the guest lies 0.9 Å off the site, beside or over the vacancy, rather than in it.", "rev-vdW-DF2": -3.78, "RPBE": -3.93, "BEEF-vdW": -4.14, "r²SCAN+rVV10": -4.37}, {"member": "Zr", "rev-vdW-DF2": -0.03, "RPBE": -0.03, "BEEF-vdW": -0.02, "r²SCAN+rVV10": -0.04}, {"member": "Nb", "note": "The state at 0.2 Å may be a magnet, as its test with spin gave no usable energy.", "rev-vdW-DF2": -0.34, "RPBE": -0.3, "BEEF-vdW": -0.3, "r²SCAN+rVV10": -0.36}, {"member": "Mo", "note": "The state at 2.6 Å may be a magnet, as its test with spin gave no usable energy.", "rev-vdW-DF2": -0.76, "RPBE": -0.68, "BEEF-vdW": -0.72, "r²SCAN+rVV10": -0.81}, {"member": "Ru", "rev-vdW-DF2": -1.12, "RPBE": -0.97, "BEEF-vdW": -1.11, "r²SCAN+rVV10": -1.25}, {"member": "Rh", "RPBE": -0.71, "r²SCAN+rVV10": -0.95}, {"member": "Pd", "rev-vdW-DF2": -0.72, "RPBE": -0.62, "BEEF-vdW": -0.74, "r²SCAN+rVV10": -0.82}, {"member": "Ag", "rev-vdW-DF2": -0.96, "RPBE": -0.93, "BEEF-vdW": -1.04, "r²SCAN+rVV10": -1.01}, {"member": "In", "note": "At 0.2 Å the guest lies 0.9 Å off the site, beside or over the vacancy, rather than in it.", "rev-vdW-DF2": -2.0, "RPBE": -1.92, "BEEF-vdW": -2.08, "r²SCAN+rVV10": -2.1}, {"member": "Sb", "note": "At 0.2 Å the guest lies 1.5 Å off the site, beside or over the vacancy, rather than in it.", "rev-vdW-DF2": -2.23, "RPBE": -2.11, "BEEF-vdW": -2.33, "r²SCAN+rVV10": -2.51}, {"member": "I", "note": "At 0.2 Å the guest lies 2.3 Å off the site, beside or over the vacancy, rather than in it. The state at 2.6 Å isn't the lowest that was found. A structure with one of the film's atoms moved by over 1.5 Å lies 0.92 eV lower, in rev-vdW-DF2 on the structures' mesh, and such structures weren't sought for themselves.", "rev-vdW-DF2": -4.52, "RPBE": -4.59, "BEEF-vdW": -4.86, "r²SCAN+rVV10": -5.18}, {"member": "Hf", "rev-vdW-DF2": -0.03, "RPBE": -0.03, "BEEF-vdW": -0.01, "r²SCAN+rVV10": -0.03}, {"member": "Ta", "rev-vdW-DF2": -0.35, "RPBE": -0.31, "BEEF-vdW": -0.31, "r²SCAN+rVV10": -0.37}, {"member": "W", "rev-vdW-DF2": -0.78, "RPBE": -0.69, "BEEF-vdW": -0.73, "r²SCAN+rVV10": -0.83}, {"member": "Ir", "rev-vdW-DF2": -1.01, "BEEF-vdW": -1.04, "r²SCAN+rVV10": -1.18}]}]}